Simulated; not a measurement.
{"formula": "NaYb2OsO6", "space_group": "Pmn2_1", "property": "band gap", "method": {"name": "HSE06, without phonons or spin–orbit coupling", "program": "dft", "known_error": "In our one test on a magnet of a 4d or 5d metal HSE06's gap was about 2 eV wider than the measured one, and in 44 magnetic insulators of 3d metals it missed by 0.7 eV on average."}, "notes": ["The least direct gap is taken within one spin.", "Spin–orbit coupling, which is left out, splits a partly filled f shell, and may change this gap markedly.", "Coordinates of k are in the reciprocal axes of the conventional cell.", "The remaining notes are on the crystal's structure and ground state.", "r²SCAN binds trivalent Yb too weakly, by about 0.6 eV for each Yb atom beyond its usual error, and divalent YbCl₂ by 0.4, in our tests against measurement. It also puts Yb's filled 4f levels too high, which narrows the gap of a compound of divalent Yb or closes it.", "The magnetic orders were compared without spin–orbit coupling, which is strong on Os, and can change which is lowest.", "r²SCAN can choose the wrong magnetic order, or give one to a crystal that really has none."], "caution": "Some of these results are doubtful; see the notes after them.", "structure": {"cell": {"a": 8.857, "b": 5.626, "c": 5.34}, "sites": [["Na", "2a", 0, 0.2176, 0], ["Yb", "4b", 0.2051, 0.7453, 0.0744], ["Os", "2a", 0, 0.7584, 0.576], ["O", "2a", 0, 0.5827, 0.8892], ["O", "2a", 0, 0.9273, 0.2635], ["O", "4b", 0.1537, 0.9676, 0.7308], ["O", "4b", 0.1583, 0.5532, 0.4346]], "relaxed_in": "r²SCAN", "starting_structure": "a guess, made by putting other elements into another crystal's structure, and relaxing or resizing it with learned potentials"}, "values": {"band_gap_eV": 2.41, "gap_type": "between opposite spins", "valence_top_at": "zone-boundary point k = (0, 0.5, 0.5)", "conduction_bottom_at": "Γ", "least_direct_gap_eV": 3.25, "least_direct_gap_at": "zone-boundary point k = (0.5, 0, 0.5)", "band_gap_with_spin_orbit_eV": null}, "ground_state": {"method": "r²SCAN", "program": "dft", "energy_above_hull_meV_per_atom": 22, "band_gap_eV": 0.29, "band_gap_with_spin_orbit_eV": 0.23, "magnetic_order": "ferrimagnetic"}, "notes_on_the_results": {"notes": ["The valence top is in the majority spin, and the conduction bottom in the other.", "HSE06 can hold up moments and open a false gap in a compound of a 4d or 5d metal that is really a metal, as many ruthenates and molybdates are.", "HSE06 with spin–orbit coupling isn't set up here for magnets. The change that the coupling makes in r²SCAN would leave a gap of 2.35 eV, but what it does to this partly filled shell there needn't hold in HSE06.", "The remaining notes are on the crystal's structure and ground state.", "The crystal's relaxation began in space group P2_1/c with 20 atoms in the primitive cell, and didn't keep that symmetry.", "Started from a learned potential's guess instead, DFT relaxes the crystal into another form, with space group P2_1/c and 12.10 Å³ per atom, which is 5 meV per atom lower."]}, "run_times": {"this_property": ["HSE06 single point with band energies (20 atoms, 36 k-points, bands at 10 k-points, spin-polarised): 26 min on 16 vCPUs (Intel Xeon)."]}}